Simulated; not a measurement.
{"formula": "Zn2MoO4(SeO3)", "space_group": "P2_1", "property": "Seebeck coefficient against doping and temperature", "of": {"carriers": "holes"}, "method": {"name": "Boltzmann equation at a constant relaxation time, on HSE06's bands with spin–orbit coupling, as our own script fitted them to its levels and r²SCAN's", "program": "The DFT code and BoltzTraP2 26.3.1", "known_error": "In our only tests with gaps over 1 eV in r²SCAN, on three oxides and TiCoSb, whose gaps reach 2.2 eV, it fell short of all 14 measured coefficients, typically by a third."}, "notes": ["BoltzTraP2 interpolated the bands from 161 k-points that symmetry leaves distinct, and misses further points near the edges by about 2 meV.", "Each mass is that of one parabolic band with as many holes and the same conductivity or Seebeck coefficient.", "The values without an axis are for grains of all orientations side by side. In so low a symmetry the axes are the conductivity's principal ones, which are found anew at each doping and temperature.", "While one sign of carrier conducts, the coefficient depends on how the relaxation time changes with energy, and not on its length. The second set of values has scattering in proportion to the density of states, which in doped crystals missed measurements by more, nearly always falling short, and sometimes had the wrong sign.", "Doping only moves the Fermi level in the static crystal's bands, which is crude at 10²¹ per cm³. Phonon drag and polarons are left out, and whether the crystal can be so doped or so heated isn't calculated.", "The remaining notes are on the crystal's structure and ground state.", "In a wide-gap oxide of Ti, V, Nb, Ta, Mo or W, the gap in r²SCAN is typically 0 to 15% below the measured edge of absorption, by our tests."], "caution": "Some of these results are doubtful; see the notes after them.", "values": {"net_doping_per_cm3": [1e+18, 1e+19, 1e+20, 1e+21], "seebeck_coefficient_microvolt_per_K": {"300 K": [726, 528, 331, 144], "600 K": [790, 592, 394, 196], "900 K": [824, 625, 427, 228]}, "seebeck_coefficient_with_scattering_by_density_of_states_microvolt_per_K": {"300 K": [653, 455, 261, 89], "600 K": [745, 547, 349, 156], "900 K": [790, 592, 394, 197]}, "seebeck_coefficient_by_axis_microvolt_per_K": {"best conducting": {"300 K": [726, 528, 331, 142], "600 K": [783, 585, 386, 187], "900 K": [811, 612, 414, 214]}, "second": {"300 K": [725, 527, 331, 149], "600 K": [799, 601, 402, 206], "900 K": [834, 635, 437, 239]}, "third": {"300 K": [726, 527, 331, 145], "600 K": [802, 604, 405, 210], "900 K": [844, 646, 448, 251]}}, "conductivity_over_relaxation_time_1e18_per_ohm_m_s": {"300 K": [0.0082, 0.082, 0.81, 7.0], "600 K": [0.005, 0.05, 0.49, 4.4], "900 K": [0.0033, 0.033, 0.33, 3.1]}, "conductivity_over_relaxation_time_by_axis_1e18_per_ohm_m_s": {"best conducting": {"300 K": [0.014, 0.14, 1.4, 12], "600 K": [0.0085, 0.085, 0.84, 7.5], "900 K": [0.0054, 0.054, 0.54, 4.9]}, "second": {"300 K": [0.0056, 0.056, 0.55, 4.6], "600 K": [0.0035, 0.035, 0.35, 3.2], "900 K": [0.0025, 0.025, 0.25, 2.3]}, "third": {"300 K": [0.0047, 0.047, 0.46, 3.9], "600 K": [0.0029, 0.029, 0.29, 2.6], "900 K": [0.0021, 0.021, 0.21, 2.0]}}, "fermi_level_below_the_valence_band_top_eV": {"300 K": [-0.15, -0.09, -0.03, 0.04], "600 K": [-0.38, -0.26, -0.14, -0.01], "900 K": [-0.62, -0.44, -0.26, -0.07]}, "conductivity_mass_in_electron_masses": {"300 K": [3.4, 3.4, 3.5, 4.1], "600 K": [5.7, 5.7, 5.7, 6.4], "900 K": [8.4, 8.4, 8.5, 9.2]}, "seebeck_mass_in_electron_masses": {"300 K": [6.1, 6.1, 6.0, 5.8], "600 K": [5.0, 5.0, 5.0, 4.6], "900 K": [4.3, 4.3, 4.3, 4.1]}, "highest_power_factor_over_relaxation_time_1e10_W_per_m_K2_s": {"300 K": 15, "600 K": 17, "900 K": 16}, "doping_at_that_power_factor_per_cm3": {"300 K": 7e+20, "600 K": 1e+21, "900 K": 1e+21}, "seebeck_coefficient_at_that_power_factor_microvolt_per_K": {"300 K": 177, "600 K": 196, "900 K": 228}, "gap_of_these_bands_eV": 5.29}, "structure": {"cell": {"a": 5.146, "b": 8.321, "c": 7.228, "beta": 98.66}, "sites": [["Zn", "2a", 0.0345, 0, 0.2726], ["Zn", "2a", 0.4394, 0.1767, 0.9853], ["Mo", "2a", 0.4272, 0.665, 0.4836], ["Se", "2a", 0.0391, 0.8783, 0.8854], ["O", "2a", 0.1664, 0.3426, 0.9512], ["O", "2a", 0.2043, 0.6993, 0.8799], ["O", "2a", 0.2206, 0.514, 0.5517], ["O", "2a", 0.2522, 0.846, 0.4498], ["O", "2a", 0.2594, 0.9773, 0.0489], ["O", "2a", 0.2946, 0.1869, 0.338], ["O", "2a", 0.478, 0.109, 0.7327]], "relaxed_in": "r²SCAN", "starting_structure": "a measured one from the Crystallography Open Database"}, "ground_state": {"method": "r²SCAN", "program": "dft", "energy_above_hull_meV_per_atom": 0, "magnetic_order": "none"}, "notes_on_the_results": {"notes": ["The bands are r²SCAN's, corrected by a fit to HSE06's own levels at 49 k-points. Near the edges the fit misses a point that is left out of it by about 17 meV, on average.", "The bands have a gap of 5.29 eV, against a gap of 4.15 eV in r²SCAN with spin–orbit coupling.", "Within 0.3 eV of their top, the valence bands have maxima at Γ (one valley), at a point near k = (0.32, 0, −0.35) (2 valleys, 0.01 eV lower), at Γ (one valley, 0.05 eV lower), at the zone-boundary point k = (0.5, 0.5, −0.5) (one valley, 0.08 eV lower) and further off at other points. Here k is in the reciprocal axes of the conventional cell. Near the valence band's top the fit misses one of HSE06's own levels by 34 meV, so a valley there may be only the fit's, and the holes' masses and coefficients may be well off. Valleys with a barrier of under 15 meV between them count as one.", "The highest power factor is sought among the dopings of 10¹⁷ to 10²¹ per cm³ that give the coefficient the carriers' own sign, and leave the Fermi level within 0.5 eV of the gap. At 600 and 900 K it is still rising at one of those limits."]}, "run_times": {"this_property": ["r²SCAN+SOC single point with band energies, 6 runs (22 atoms, 36 k-points): from 25 s (bands at 7 k-points) to 74 s (bands at 65 k-points) on 16 vCPUs (AMD EPYC), summing to 4.8 min.", "Gaussian-process model of a hybrid's correction to the bands, 4 runs: 1 to 3 s each on 4 vCPUs (AMD EPYC), summing to 8 s.", "HSE06+SOC single point with band energies, 4 runs (22 atoms, 12 k-points, light settings): from 92 s (bands at 9 k-points) to 2.3 min (bands at 12 k-points) on 32 vCPUs (AMD EPYC), summing to 7.7 min.", "BoltzTraP2, band interpolation and Boltzmann transport (22 atoms, 44 bands, 161 irreducible k-points): 12 s on 4 vCPUs (AMD EPYC).", "BoltzTraP2, band interpolation and search for valleys (22 atoms, 44 bands, 161 irreducible k-points): 4 s on 4 vCPUs (AMD EPYC).", "Together these used 5.4 vCPU-hours."]}}